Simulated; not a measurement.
{"formula": "NbCoP", "space_group": "Pnma", "property": "phonon spectrum", "method": {"name": "harmonic phonons by finite displacements in r²SCAN", "program": "The DFT code for the forces and phonopy 4.13 for the interpolation, with our own scripts for the force constants and sums", "known_error": "In our tests on crystals that r²SCAN makes magnetic metals, the highest optical frequency at Γ, without any longitudinal shift, was typically 4% from the measured one and at worst 19% (12 crystals), but it gave a stable ferromagnet (hcp Co) a large imaginary mode in two programs."}, "notes": ["The force constants are from frozen waves at 9 distinct wavevectors, on a superlattice that is at least 14 Å across.", "The electrons are smeared by 0.15 eV, which weakens any anomaly that comes from the Fermi surface.", "The sums over the modes are given whether or not the crystal survives to each temperature, and leave out anharmonicity, thermal expansion, the electrons' part and the spins' part.", "The k-points can move a metal's low modes far: in our tests a denser mesh raised one by half in one metal, and made a large imaginary one real in another.", "The spectrum is that of this magnetic state, and weak moments that the real metal lacks could hide an instability.", "An instability that the Fermi surface causes between the calculated wavevectors could be missed, as could a weak one to a uniform strain.", "The Debye temperature is that of a Debye spectrum with the same mean frequency, and can lie far from the usual one, which rests on the sound waves.", "The dispersion's lines are in the reciprocal axes of the conventional cell, and run from Γ up to the wave that doubles the primitive cell. A point with * is interpolated, which is least sure for the lowest branches, and can make a real mode imaginary.", "Wavevectors q are in the reciprocal axes of the conventional cell.", "The remaining notes are on the crystal's structure and ground state.", "r²SCAN can give a metal moments that are too large, or that the real one lacks, and can choose the wrong order."], "caution": "Some of these results are doubtful; see the notes after them.", "values": {"has_imaginary_modes": false, "highest_frequency_cm-1": 421, "optical_frequencies_at_gamma_cm-1": [144, 155, 155, 167, 168, 172, 183, 188, 189, 205, 212, 214, 218, 218, 219, 226, 239, 242, 244, 246, 248, 333, 348, 350, 361, 384, 390, 390, 392, 392, 402, 408, 415], "frequencies_at_zone_boundary_cm-1": {"q = (0, 0, 1/2)": [92, 92, 97, 97, 155, 155, 172, 172, 182, 182, 188, 188, 195, 195, 212, 212, 215, 215, 227, 227, 242, 242, 254, 254, 344, 344, 351, 351, 387, 387, 390, 390, 399, 399, 412, 412], "q = (1/2, 0, 0)": [102, 102, 108, 108, 167, 167, 169, 169, 177, 177, 182, 182, 184, 184, 205, 205, 224, 224, 226, 226, 246, 246, 249, 249, 340, 340, 349, 349, 390, 390, 392, 392, 398, 398, 415, 415], "q = (1/2, 1/2, 0)": [126, 126, 126, 126, 168, 168, 168, 168, 188, 188, 188, 188, 193, 193, 193, 193, 231, 231, 231, 231, 244, 244, 244, 244, 344, 344, 344, 344, 395, 395, 395, 395, 417, 417, 417, 417], "q = (1/2, 1/2, 1/2)": [130, 130, 130, 130, 172, 172, 172, 172, 179, 179, 179, 179, 203, 203, 203, 203, 231, 231, 231, 231, 240, 240, 240, 240, 342, 342, 342, 342, 396, 396, 396, 396, 416, 416, 416, 416], "q = (1/2, 0, 1/2)": [130, 130, 131, 131, 132, 132, 142, 142, 193, 193, 195, 195, 195, 195, 210, 210, 221, 221, 225, 225, 240, 240, 246, 246, 342, 342, 348, 348, 392, 392, 396, 396, 397, 397, 412, 412], "q = (0, 1/2, 1/2)": [135, 135, 137, 137, 165, 165, 179, 179, 188, 188, 189, 189, 199, 199, 201, 201, 217, 217, 224, 224, 239, 239, 242, 242, 339, 339, 348, 348, 378, 378, 404, 404, 411, 411, 421, 421], "q = (0, 1/2, 0)": [135, 135, 137, 137, 166, 166, 167, 167, 180, 180, 184, 184, 201, 201, 217, 217, 220, 220, 220, 220, 239, 239, 242, 242, 338, 338, 353, 353, 377, 377, 406, 406, 413, 413, 419, 419]}, "dispersion_cm-1": {"(ζ, 0, 0)": {"ζ = 0": [0, 0, 0, 144, 155, 155, 167, 168, 172, 183, 188, 189, 205, 212, 214, 218, 218, 219, 226, 239, 242, 244, 246, 248, 333, 348, 350, 361, 384, 390, 390, 392, 392, 402, 408, 415], "ζ = 1/4*": [55, 57, 94, 138, 144, 154, 160, 174, 175, 180, 188, 193, 193, 203, 211, 217, 220, 221, 224, 233, 238, 247, 247, 250, 335, 344, 348, 356, 386, 389, 391, 393, 400, 401, 401, 419], "ζ = 1/2": [102, 102, 108, 108, 167, 167, 169, 169, 177, 177, 182, 182, 184, 184, 205, 205, 224, 224, 226, 226, 246, 246, 249, 249, 340, 340, 349, 349, 390, 390, 392, 392, 398, 398, 415, 415]}, "(0, ζ, 0)": {"ζ = 0": [0, 0, 0, 144, 155, 155, 167, 168, 172, 183, 188, 189, 205, 212, 214, 218, 218, 219, 226, 239, 242, 244, 246, 248, 333, 348, 350, 361, 384, 390, 390, 392, 392, 402, 408, 415], "ζ = 1/4*": [93, 95, 138, 140, 153, 163, 168, 173, 175, 179, 181, 186, 203, 213, 214, 217, 219, 221, 225, 225, 232, 240, 243, 244, 334, 345, 349, 351, 379, 385, 403, 403, 406, 408, 409, 411], "ζ = 1/2": [135, 135, 137, 137, 166, 166, 167, 167, 180, 180, 184, 184, 201, 201, 217, 217, 220, 220, 220, 220, 239, 239, 242, 242, 338, 338, 353, 353, 377, 377, 406, 406, 413, 413, 419, 419]}, "(0, 0, ζ)": {"ζ = 0": [0, 0, 0, 144, 155, 155, 167, 168, 172, 183, 188, 189, 205, 212, 214, 218, 218, 219, 226, 239, 242, 244, 246, 248, 333, 348, 350, 361, 384, 390, 390, 392, 392, 402, 408, 415], "ζ = 1/4*": [49, 52, 82, 127, 132, 168, 170, 172, 176, 188, 189, 191, 202, 205, 207, 214, 217, 218, 227, 229, 241, 244, 251, 253, 337, 348, 348, 358, 385, 390, 390, 390, 394, 401, 410, 414], "ζ = 1/2": [92, 92, 97, 97, 155, 155, 172, 172, 182, 182, 188, 188, 195, 195, 212, 212, 215, 215, 227, 227, 242, 242, 254, 254, 344, 344, 351, 351, 387, 387, 390, 390, 399, 399, 412, 412]}}, "density_of_states": {"bin_width_cm-1": 25, "percent_of_modes": [0, 0, 1, 1, 3, 7, 10, 14, 15, 15, 1, 0, 0, 10, 1, 9, 13]}, "mean_frequency_cm-1": 254, "mean_frequency_by_element_cm-1": {"Nb": 190, "Co": 220, "P": 351}, "debye_temperature_of_the_mean_frequency_K": 487, "widest_gap_cm-1": 79, "branch_groups": [{"branches": 24, "range_cm-1": [0, 254], "kinetic_energy_percent": {"Nb": 47, "Co": 45}}, {"branches": 4, "range_cm-1": [333, 361], "kinetic_energy_percent": {"P": 78, "Co": 15}}, {"branches": 8, "range_cm-1": [377, 421], "kinetic_energy_percent": {"P": 87}}], "zero_point_energy_meV_per_atom": 47.2, "vibrational_free_energy_meV_per_atom": {"50 K": 47, "100 K": 46, "200 K": 35, "298 K": 15, "600 K": -87, "1000 K": -279}, "vibrational_entropy_J_per_K_mol_atoms": {"50 K": 0.8, "100 K": 5.1, "200 K": 15.4, "298 K": 23.6, "600 K": 39.7, "1000 K": 52.2}, "isochoric_heat_capacity_J_per_K_mol_atoms": {"50 K": 2.7, "100 K": 10.4, "200 K": 18.8, "298 K": 21.8, "600 K": 24.1, "1000 K": 24.6}, "isochoric_specific_heat_at_298_K_J_per_g_K": 0.357, "mean_on_site_force_constant_N_per_m": {"Nb": 220, "Co": 182, "P": 237}, "rms_displacement_along_one_axis_at_298_K_Å": {"Nb": 0.056, "Co": 0.061, "P": 0.058}, "rms_displacement_along_one_axis_at_0_K_Å": {"Nb": 0.032, "Co": 0.038, "P": 0.042}, "rms_displacement_by_axis_at_298_K_Å": {"Nb": {"a": 0.054, "b": 0.06, "c": 0.053}, "Co": {"a": 0.06, "b": 0.059, "c": 0.063}, "P": {"a": 0.057, "b": 0.055, "c": 0.063}}}, "structure": {"cell": {"a": 6.11, "b": 3.578, "c": 6.951}, "sites": [["Nb", "4c", 0.0218, 0.25, 0.1724], ["Co", "4c", 0.1436, 0.25, 0.5644], ["P", "4c", 0.2803, 0.25, 0.881]], "relaxed_in": "r²SCAN", "starting_structure": "a calculated one from the Materials Project"}, "ground_state": {"method": "r²SCAN", "program": "dft", "energy_above_hull_meV_per_atom": 0, "magnetic_order": "ferromagnetic"}, "notes_on_the_results": {"notes": ["Those differ slightly, which adds to the error of any difference between the runs, and can by itself fail a check.", "The zone's boundary is listed only where a wave doubles the cell. The softest mode there has 51% of its kinetic energy on Nb, 35% on Co and 14% on P, and moves the atoms mostly along a.", "The forces are those of its calculated ferromagnetic order at 0 K."]}, "run_times": {"this_property": ["r²SCAN single point, 51 runs (spin-polarised): from 36 s (12 atoms, 720 k-points) to 5.8 min (24 atoms, 360 k-points) on 16 vCPUs (AMD EPYC), summing to 2.5 h.", "r²SCAN single point, 18 runs (48 atoms, 180 k-points, spin-polarised): 43 to 62 min each on 16 vCPUs, summing to 16 h.", "phonopy, phonon spectrum and thermal properties from given force constants (12 atoms): 2 s on 4 vCPUs (AMD EPYC).", "phonopy, phonon density of states from given force constants (12 atoms): 1 s on 4 vCPUs (AMD EPYC).", "phonopy, phonon dispersion from given force constants (12 atoms): 1 s on 4 vCPUs (AMD EPYC).", "Together these used 300 vCPU-hours."]}}